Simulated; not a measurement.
{"formula": "MnCO3", "space_group": "R-3c", "property": "the elastic constants, and the bulk, shear and Young's moduli", "method": {"name": "small strains, starting from the crystal as relaxed in PBEsol", "program": "our DFT code", "run_in": "PBEsol", "as_run": ["Our DFT code strained the relaxed crystal, in PBEsol."], "by_quantity": ["bulk modulus: PBEsol, Hill's mean"], "in_general": "The cell is strained slightly along each independent direction, its atoms are relaxed, and the elastic constants are read from the stresses, in the ground state's own method and magnetic order. The moduli are Hill's means for a dense polycrystal at 0 K. They say how a perfect crystal gives at first, and nothing of when it yields or breaks. Our DFT code, VASP or ABINIT gives the forces and stresses, and our own scripts fit the constants to them. Outside our DFT code they also relax the atoms, and they correct VASP's stress for its cutoff."}, "notes": ["Our DFT code strained the relaxed crystal, in PBEsol."], "values": {"bulk_modulus_in_GPa": 108, "shear_modulus_in_GPa": 45, "Young's_modulus_in_GPa": 119}, "structure": {"cell": {"a": 4.743, "c": 15.385}, "sites": [["Mn", "6b", 0, 0, 0], ["C", "6a", 0, 0, 0.25], ["O", "18e", 0.2723, 0, 0.25]], "relaxed_in": "PBEsol", "starting_structure": "a measured one from the Crystallography Open Database"}, "notes_on_the_results": {"notes": ["Elastic constants in GPa (atoms relaxed under strains of about 1%, x along a and y in the plane of a and b): C₁₁ = 210, C₁₂ = 90.9, C₁₃ = 72.5, C₃₃ = 122, C₄₄ = 40.2, C₁₄ = 16.2.", "A polycrystal, by Hill's mean: bulk modulus 108 GPa, shear modulus 45.1 GPa, Young's modulus 119 GPa, Poisson's ratio 0.32."]}, "run_times": {"this_calculation": ["Our DFT code, PBEsol relaxation in a fixed cell for the elastic constants, 5 runs (10 atoms, 196 k-points, spin-polarised): from 3 s (2 steps) to 25 s (4 steps) on 16 vCPUs, summing to 88 s."]}}